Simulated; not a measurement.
{"title": "GaCl₂* → GaCl* + Cl*, at the two atoms of one dimer (Ge–GaCl₂ and Ge–Cl) on Ge(001)-2×1", "sort": "decomposition of an adsorbed fragment", "process": "epitaxy on Ge from the vapour, or its doping, pretreatment or contamination", "equation": "GaCl₂* → GaCl* + Cl*", "surface": "Ge(001)-2×1: rows of dimers, eight to a cell. It is clean but for the reacting site. The site is the two atoms of one dimer (Ge and Ge), of which the first bears GaCl₂ and the second Cl. In the equation, * marks a group on the surface.", "series": [{"series": "decomposition of an adsorbed fragment, as the reaction changes (crystal: Ge; face: (001)-2×1; cover of the other sites: none; site: the two atoms of one dimer; other atom's group: Cl)", "what_changes": "the reaction", "here": "GaCl₂* → GaCl* + Cl*, at the two atoms of one dimer (Ge–GaCl₂ and Ge–Cl)"}, {"series": "decomposition of an adsorbed fragment, as the crystal changes (reaction: GaCl₂* → GaCl* + Cl*; face: (001)-2×1; cover of the other sites: none; site: the two atoms of one dimer; other atom's group: Cl)", "what_changes": "the crystal", "here": "Ge, at the two atoms of one dimer (Ge–GaCl₂ and Ge–Cl)"}, {"series": "decomposition of an adsorbed fragment, as the site changes (reaction: GaCl₂* → GaCl* + Cl*; crystal: Ge; face: (001)-2×1; cover of the other sites: none; other atom's group: Cl)", "what_changes": "the site", "here": "at the two atoms of one dimer (Ge–GaCl₂ and Ge–Cl)"}], "method": {"slab": "The slab has 7 atomic layers, and was built at the bulk's r²SCAN+rVV10 lattice constants. Its lowest two layers are held, as is the underside's ending of H. The top's reconstruction and cover were chosen, and weren't tested against others. For this record DFT relaxed all but the 64 held atoms of the slab's 148 (GaGe₁₁₂H₃₂Cl₃), in a periodic cell of 16.00 by 16.00 Å at 90° (2.56 nm²) that is 27.5 Å high.", "dft": "Plane-wave PAW DFT in our DFT code, with a cutoff of 510 eV (around which the plane waves fade out), the single k-point (0.25, 0.25), Gaussian smearing of 0.02 eV and a dipole correction. Structures were converged on r²SCAN+rVV10's own forces, to 0.03 eV/Å unless a doubt says otherwise, by our optimiser, in which a learned potential only chooses the next point. Each energy is then a single point with a search for lower electronic states, magnetic ones included. The values in HSE06-D3(BJ), rev-vdW-DF2 and RPBE are such single points on r²SCAN+rVV10's structures, and not those methods' own minima or saddles. RPBE has no dispersion term, so can put a state that dispersion binds, as it does a large adsorbed molecule, far too high.", "search": "Paths were searched with the potential PET-MAD (PET-MAD-S 1.6, learned from r²SCAN without spin), with D3(BJ) added. From 7 choices of reacting atoms it relaxed 103 poses with the bonds half made, tried to climb from 16 of them to saddles, and drove the bonds from 10 other starts, and found 6 paths, repeats included. The choices were of these sorts: the group's Cl moves to a surface Ge atom that is two bonds from its site, and its Ga atom bonds to a surface Ge atom that is bonded to its site; the group's Cl moves to a surface Ge atom that is two bonds from its site, and its Ga atom bonds to a surface Ge atom that is two bonds from its site; the group's Cl moves to a surface Ge atom that is three or more bonds from its site, and its Ga atom bonds to a surface Ge atom that is bonded to its site; the group's Cl moves to a surface Ge atom that is three or more bonds from its site, and its Ga atom bonds to a surface Ge atom that is two bonds from its site. 2 of the lowest paths were then tried in DFT. The record gives one that runs downhill from the gas if there is one, and otherwise the lowest, preferring those without side reactions. A lower path, or another reaction altogether, may exist.", "warnings": "The optimiser's points go through the program's interface for dynamics, which can warn of a trajectory's energy whenever the search jumps to an unrelated structure. A real change of electronic state at a given structure shows against its single point, and is then listed as a doubt."}, "known_errors": ["This sort of step missed our check against measurements. Against a barrier that we estimated from the measured lifetime of SiH₃ on Si(001) and an assumed prefactor, with zero-point terms added and the lowest of our mechanisms, r²SCAN+rVV10 was 0.34 eV too low (36% of its size). On the same structures the error was 0.34 eV (37%) in HSE06-D3(BJ), 0.53 eV (56%) in rev-vdW-DF2, 0.40 eV (43%) in RPBE.", "In 94 random steps of this kind, a second search with two to four times the tries found a path more than 0.1 eV lower, or one with no barrier, in 6, where barriers averaged 1.0 eV. Six slower ones hadn't ended, and neither search can find a mechanism that wasn't among its routes.", "On our structures, mostly of non-metals, VASP's single points repeated 133 of r²SCAN+rVV10's barriers to 0.008 eV on average (1% of their mean size), and 159 reaction energies to 0.012 eV (1%). A finer k-mesh moved such values by under 0.01 eV on average (under 1%), and by 0.17 eV at most.", "Energies are electronic ones, extrapolated to no smearing, with no zero-point, thermal or entropy terms and no spin–orbit coupling. They hold for this slab and coverage, and the slab's size wasn't varied for this case."], "doubts": ["Some of these results are doubtful; see the notes after them."], "reacting_bonds": {"site_and_mechanism": "the group's Cl moves to a surface Ge atom that is two bonds from its site, and its Ga atom bonds to a surface Ge atom that is two bonds from its site", "bonds_to_form": ["Cl147–Ge7", "Ga146–Ge15"], "bonds_to_break": ["Ga146–Cl147"]}, "outcome": "No saddle was found, and the barrier is unknown. The atoms were dragged into the product's bonding, and fell out of it when they were let go.", "values": [{"quantity": "barrier", "definition": "No saddle was found, in r²SCAN+rVV10. The other methods didn't test that.", "eV": null}, {"quantity": "reaction energy to the lowest product found", "definition": "The same equation's energy, to the lowest product of a separate search over sites and conformers, which was built by rule and relaxed by DFT. No path to that product was calculated. This case's series take this value. Its route or site, before it relaxed: the group's Ga atom bridges to a Ge atom of the next dimer along the row, and what it loses takes that dimer's other atom. In it Ge15 is bonded to Ge27, Ge16, Ga146 and Ge31; Ge16 is bonded to Cl147, Ge28, Ge32 and Ge15; Ga146 is bonded to Cl148, Ge11, Ge15 and Ge27; Cl147 is bonded to Ge16.", "eV": {"r²SCAN+rVV10": -0.28, "HSE06-D3(BJ)": -0.24, "rev-vdW-DF2": -0.15, "RPBE": -0.17}, "agreement": "The slab's 3 methods with dispersion agree on the sign, and span 0.13 eV, or 46% of r²SCAN+rVV10's value. RPBE, without dispersion, has the same sign as r²SCAN+rVV10."}], "states": {"about": "All of these are r²SCAN+rVV10's, unless a key names another method. An atom's number is its place in the cell, and a bonded neighbour is any atom within about 1.3 times the sum of the covalent radii, which at a saddle can be a mere contact. Energies count from the surface before the step, with any arriving gas far away. Bader's charges are left out where their basins were doubtful, and on a slab with covalent bonds between like atoms, where their signs can mislead. Löwdin's are on another scale, and are too positive by the electrons that their orbitals miss, as their mean shows. A slab's gap and edges are those of the whole thin slab at its k-points, surface states and underside included, so they aren't the material's own. Those points omit Γ, so they can overstate even the slab's gap, and serve only to compare states. The dipole is the whole cell's, and is positive where its positive end is on top.", "in_order": [{"state": "the surface before the step", "is": "a minimum", "energy_eV": 0.0, "lengths_Å": {"Cl147–Ge7": 2.57, "Ga146–Ge15": 5.68, "Ga146–Cl147": 2.29}, "bonded_neighbours_Å": {"Ge7": "Ge23 2.46, Ge19 2.48, Ge8 2.57, Cl147 2.57", "Ge15": "Ge31 2.44, Ge27 2.45, Ge16 2.52", "Ga146": "Cl148 2.15, Cl147 2.29, Ge11 2.39", "Cl147": "Ga146 2.29, Ge7 2.57"}, "loewdin_charges_e": {"Ge7": 0.23, "Ge15": 0.21, "Ga146": 0.54, "Cl147": -0.15, "mean of all atoms": 0.03}, "gap_eV": {"r²SCAN+rVV10": 0.79, "HSE06-D3(BJ)": 1.14}, "band_edges_from_the_vacuum_eV": {"r²SCAN+rVV10": {"highest_filled": -5.28, "lowest_empty": -4.49}, "HSE06-D3(BJ)": {"highest_filled": -5.39, "lowest_empty": -4.25}}, "dipole_e_Å": -0.29}, {"state": "the path's start", "is": "a minimum", "energy_eV": 0.0, "lengths_Å": {"Cl147–Ge7": 2.57, "Ga146–Ge15": 5.68, "Ga146–Cl147": 2.29}}, {"state": "the path's end", "is": "no minimum, but the point to which the atoms were dragged", "energy_eV": 0.64, "lengths_Å": {"Cl147–Ge7": 2.2, "Ga146–Ge15": 3.03, "Ga146–Cl147": 5.62}, "other_bonds_since_the_reactants": "Cl145–Ga146 formed"}]}, "structures": {"about": "Positions in Å of the reacting groups and the atoms that hold them, with the vacuum along +z. The slab is periodic in its plane, so two bonded atoms may be printed a cell apart. The minima and saddles are r²SCAN+rVV10's.", "the path's start": "Ge7 8.96 4.04 15.11; Ge8 11.43 4.03 15.81; Ge11 8.84 7.98 15.20; Ge15 9.04 12.08 14.97; Ge16 11.43 12.00 15.77; Ge19 8.08 1.92 14.18; Ge23 8.15 6.01 13.87; Ge27 8.06 10.02 14.07; Ge31 8.08 14.17 14.14; Ga146 7.49 6.96 16.89; Cl147 7.83 4.74 17.32; Cl148 5.50 7.37 17.60"}, "notes_on_the_results": {"doubts": ["Another proposed path, which might be lower, came to nothing in DFT. A fragment took another site first."]}, "run_times": ["relaxations with the learned potential PET-MAD and D3(BJ) (148 atoms): 82 s on 8 vCPUs (AMD EPYC).", "r²SCAN+rVV10 relaxation in our DFT code, with the learned potential PET-MAD choosing the steps, 9 runs (148 to 150 atoms): 263 to 1,438 s each on 16 vCPUs (AMD EPYC, Intel Xeon).", "r²SCAN+rVV10 single point in our DFT code, with a search for lower electronic states, 10 runs (148 atoms): 237 to 1,037 s each on 16 vCPUs (AMD EPYC, AMD EPYC 9755, Intel Xeon, Intel Xeon 6975P-C).", "search for the step's paths with the learned potential PET-MAD and D3(BJ) (148 atoms): 3,860 s on 16 vCPUs (AMD EPYC).", "r²SCAN+rVV10 search for saddles and their ends in our DFT code, with the learned potential PET-MAD choosing the steps (148 atoms): 43,023 s on 16 vCPUs (Intel Xeon).", "rev-vdW-DF2 single point in our DFT code, with a search for lower electronic states, 2 runs (148 atoms): 298 to 314 s each on 16 vCPUs (Intel Xeon, Intel Xeon 6975P-C).", "RPBE single point in our DFT code, with a search for lower electronic states, 2 runs (148 atoms): 191 to 249 s each on 16 vCPUs (AMD EPYC, Intel Xeon 6975P-C).", "HSE06-D3(BJ) single point in our DFT code, with a search for lower electronic states, 2 runs (148 atoms): 40 to 45 s each on one H100.", "r²SCAN+rVV10 force constants by finite differences in our DFT code (148 atoms): 4,256 s on 16 vCPUs (Intel Xeon).", "search for the lowest product with the learned potential PET-MAD and D3(BJ) (148 atoms): 587 s on 16 vCPUs (AMD EPYC)."]}